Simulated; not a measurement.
{"formula": "CaMn2P2", "space_group": "P-3m1", "property": "refractive index and optical absorption", "method": {"name": "r²SCAN by independent particles, moved to HSE06's gap, without excitons, local fields, phonons or spin–orbit coupling", "program": "dft", "known_error": "We have no test on magnets, and in our tests on 54 other crystals with direct gaps over 1.2 eV, it missed the refractive index measured below the gap by 3% on average."}, "notes": ["In a magnet one shift for all transitions is crude, and those within an ion's own shell, which colour many such crystals, are missing. Its magnetic order, with its orbitals, has less symmetry than the given structure, and so adds to any difference between polarisations. Domains, or warmth, would average that part out.", "The onsets share the error of HSE06's gap. In our tests on 44 magnetic insulators of 3d metals, HSE06 missed the measured gap, mostly an edge of absorption, by 0.7 eV on average, and was usually too wide.", "The remaining notes are on the crystal's structure and ground state.", "r²SCAN can choose the wrong magnetic order, or give one to a crystal that really has none."], "caution": "Some of these results are doubtful; see the notes after them.", "structure": {"cell": {"a": 4.049, "c": 6.835}, "sites": [["Ca", "1a", 0, 0, 0], ["Mn", "2d", "1/3", "2/3", 0.3738], ["P", "2d", "1/3", "2/3", 0.734]], "relaxed_in": "r²SCAN", "starting_structure": "a calculated one from the Materials Project"}, "values": {"refractive_index_at_long_wavelengths": 3.18, "electronic_permittivity": 10.1, "refractive_index_at_589_nm": 4.1, "refractive_index_at_589_nm_by_polarisation": {"across c": 3.99, "along c": 4.34}, "birefringence_at_long_wavelengths": 0.028, "birefringence_at_589_nm": 0.693, "abbe_number": null, "onset_of_direct_absorption_at_1_per_μm_eV": 1.75, "onset_above_band_gap_eV": 0.21, "onset_of_direct_absorption_at_10_per_μm_eV": 1.96, "direct_absorption_at_589_nm_per_μm": 13, "efficiency_of_an_ideal_solar_cell_0.5_μm_thick_by_direct_absorption_percent": 24.7}, "ground_state": {"method": "r²SCAN", "program": "dft", "energy_above_hull_meV_per_atom": 0, "magnetic_order": "antiferromagnetic"}, "notes_on_the_results": {"notes": ["Every transition is moved up by 0.63 eV, which makes the least direct gap 1.54 eV, as in HSE06. That is also its band gap.", "The transition across r²SCAN's least direct gap is forbidden or nearly so: its Kane energy 2|p|²/m is under 0.01 eV. The first transition at that point whose mean Kane energy is 1 eV or more lies 1.48 eV higher.", "Some polarisation reaches 1 per μm at 1.69 eV, and at 1.91 eV all of them do, a spread of 0.22 eV. By axis, it is first reached at 1.72 eV across c and 1.86 eV along c.", "Up to 9 eV, the mean ε₂, smoothed, has a peak of 12 at 2.9 eV.", "Light of 589 nm lies above the direct gap, so the index there is the real part of a complex one, which we haven't tested and which can change fast with the wavelength. The mean index doesn't rise from 656 nm to 486, where it is 4.13 and 3.82, so it has no Abbe number.", "Sunlight (AM1.5G) offers 27.8 mA/cm² above the band gap of 1.54 eV, of which a film 500 nm thick on a mirror, with no reflection at its front, absorbs 21.8. With only the radiative loss of a perfect absorber with that gap, a film's efficiency would be 24.7%.", "The order of its spins splits polarisations that the given structure makes alike, so the spread of the onsets is unsure, and the birefringence may owe something to that order.", "The remaining notes are on the crystal's structure and ground state.", "In its magnetic order, a distortion strains the crystal by up to 0.3% and shifts atoms by up to 0.03 Å, which is averaged out in the structure that is given.", "Without a U, the gap in r²SCAN of a compound with moments on an open d shell can be several times too narrow."]}, "run_times": {"this_property": ["HSE06 single point with band energies (20 atoms, 3×3×3 k-mesh, bands at 4 k-points, spin-polarised): 7.0 min on 16 vCPUs (AMD EPYC).", "r²SCAN single point with independent-particle optics, 2 runs (20 atoms, 144 k-points, spin-polarised): 37 s (1 k-point for the optics, 88 empty bands) and 18 min (136 empty bands) on 16 vCPUs (AMD EPYC).", "Together these used 7.0 vCPU-hours."]}}